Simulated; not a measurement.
{"formula": "CaZnSi2O6", "space_group": "C2/c", "property": "point defect", "of": {"defect": "O vacancy", "site": ["O", "8f", 0.1396, 0.2492, 0.6775]}, "method": {"name": "r²SCAN supercell at one k-point, searched from several starting structures in PBEsol, corrected for its size, and set against HSE06's band edges", "program": "VASP 6.6.1, with our DFT code for the band edges and the permittivity, and pydefect 0.10.1 for the correction", "known_error": "Seven anion vacancies' levels were 0.6 eV from measured ones on average; formation energies were 0.5 eV off for Schottky and Frenkel pairs, nearly all in halides, and a like calculation of neutral oxygen vacancies was 0.8 eV off."}, "notes": ["The remaining notes are on the crystal's structure and ground state.", "The gap in r²SCAN is typically 20 to 30% too narrow, by our tests."], "caution": "Some of these results are doubtful; see the notes after them.", "values": {"host_band_gap_eV": 6.17, "stable_charges": [2, 0], "further_charges_may_be_stable": true, "transition_levels": [{"charges": "+2/0", "above_valence_band_eV": 3.49, "below_conduction_band_eV": 2.69}], "formation_energy_with_fermi_level_at_valence_band_top_eV": {"+2": -4.65, "+1": -0.55, "0": 2.32}, "formation_energy_with_fermi_level_in_mid_gap_eV": 1.53, "growth_for_these_energies": {"favours_the_defect": "most", "chemical_potentials_from_elements_at_0_K_eV": {"O": -3.39}, "in_equilibrium_with": ["the phases into which the crystal would decompose, in its place", "elemental Zn", "solid SiO₂ from the Materials Project", "solid Zn₂SiO₄ from the Materials Project"]}, "opposite_growth": {"chemical_potentials_from_elements_at_0_K_eV": {"O": -1.1}, "in_equilibrium_with": ["the phases into which the crystal would decompose, in its place", "O₂ gas at 1000 K and 1 bar"], "adds_to_formation_energy_eV": 2.29}}, "structure": {"cell": {"a": 9.815, "b": 8.95, "c": 5.256, "beta": 105.93}, "sites": [["Ca", "4e", 0, 0.2009, 0.25], ["Zn", "4e", 0, 0.5943, 0.25], ["Si", "8f", 0.2136, 0.0927, 0.7699], ["O", "8f", 0.1164, 0.4111, 0.1439], ["O", "8f", 0.1396, 0.2492, 0.6775], ["O", "8f", 0.1499, 0.0186, 0.005]], "relaxed_in": "r²SCAN", "starting_structure": "a measured one from the Crystallography Open Database"}, "ground_state": {"method": "r²SCAN", "program": "our DFT code", "energy_above_hull_meV_per_atom": 10, "magnetic_order": "none"}, "notes_on_the_results": {"notes": ["Charges from +2 to 0 were calculated, in a supercell of 80 atoms whose images lie 9.8 Å apart. There, at one mean-value k-point, away from Γ, VASP relaxed eight defect structures with PBEsol, and then, with r²SCAN, the best at each charge that the defect held. A relaxation stops, often at its first step in the second functional, once it is predicted to gain under 4 meV more in the first or 8 meV in the second, and that gain is counted. One that runs out of steps may have up to 50 meV left. The size correction (after Kumagai and Oba) uses a static permittivity of 8.1 to 10.8 by axis. Of three sites it is on the one that is lowest at a charge of +2, by 0.73 and 2.58 eV in PBEsol. Its other charges were started only there, and on another site its levels may differ.", "Aligned by the mean electrostatic potential, HSE06's valence-band top lies 0.92 eV below r²SCAN's, and its conduction-band bottom 0.29 eV above r²SCAN's, whose gap is 4.97 eV with the supercell's settings. Unless it is said below, a deep level stays put while those edges move, so its depth changes by that edge's shift.", "The level (+2/0) takes more than one electron at once (negative U), and there the charge +1 lies 0.62 eV higher.", "At a charge of +2, one Si atom nearby moves 1.2 Å away from the site, and then has 4 O at 1.59 to 1.71 Å. At a charge of 0, its nearest Si (at first 1.59 Å away) moves about 0.2 Å inwards.", "These energies put the crystal 10 meV per atom above its competing phases of other formulas, which is within the functional's error, so it is taken as level with them, which narrows the chemical potentials' range or fixes them.", "No run was made at a negative charge, since the search stops where PBEsol shows no level of the defect's own for more electrons, so such a state isn't ruled out.", "O₂ is taken as no richer than at 1000 K and 1 bar, and all else is at 0 K. With the Fermi level less than 2.32 eV above the valence-band top its energy is below zero, so it would form until it had pushed the Fermi level back.", "Only the nearest neighbours are listed, so longer bonds may be left out. HSE06 often makes so wide a gap too narrow, by a few tenths of an eV or, in the widest, by over 2 eV, so levels may lie further from one edge or both than is given, and one just inside the true gap may be missed. The edges' error also passes into the formation energies of charged states, and of those with a shallow or localised carrier."]}, "run_times": {"this_property": ["Our DFT code, r²SCAN single point (20 atoms, 45 k-points): 12 s on 4 vCPUs (AMD EPYC).", "Our DFT code, HSE06 single point with band energies (20 atoms, 30 k-points, bands at 2 k-points): 49 s on 16 vCPUs (AMD EPYC).", "Our DFT code, r²SCAN single point with band energies (20 atoms, 90 k-points, bands at 4 k-points): 29 s on 4 vCPUs (AMD EPYC).", "Our DFT code, r²SCAN DFPT Γ-point phonons, permittivity and Born charges with their ground state (20 atoms, 45 k-points, further k-points of its own for the field's response): 28 s on 16 vCPUs (AMD EPYC).", "pydefect, finite-size charge corrections, 8 runs: 2 to 3 s each on 4 vCPUs, summing to 21 s.", "Its runs, timed or not, include those on the perfect crystal, and any on an element, but not those behind its hull of competing phases."]}}